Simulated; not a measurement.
{"formula": "C26H24CoN10O4S4", "space_group": "P-1", "property": "effective masses", "method": {"name": "r²SCAN+rVV10 without spin–orbit coupling or phonons, as the bare bands' conductivity masses, averaged over each edge's carriers at 300 K", "program": "The DFT code and BoltzTraP2 26.3.1"}, "notes": ["A carrier's mass is the harmonic mean over directions.", "The distance to the next band is the least at one k-point, among the states within 0.1 eV of the edge.", "A density-of-states mass is that of one band with both spins which would hold as many carriers.", "The moments are held in their order, which a real crystal may have lost at 300 K. Another order, even of nearly the same energy, can halve or double a heavy mass.", "Values are capped at 50 mₑ. A heavier mass is only rough, and the interpolation's noise can make it far too light.", "Coordinates of k are in the reciprocal axes of the conventional cell.", "The remaining notes are on the crystal's structure and ground state.", "Without a U, the gap in r²SCAN+rVV10 of a compound with moments on an open d shell can be several times too narrow.", "r²SCAN+rVV10 can choose the wrong magnetic order, or give one to a crystal that really has none."], "caution": "Some of these results are doubtful; see the notes after them.", "structure": {"cell": {"a": 6.898, "b": 8.114, "c": 14.703, "alpha": 107.14, "beta": 92.63, "gamma": 112.62}, "sites": [["Co", "1a", 0, 0, 0], ["C", "2i", 0.0412, 0.9295, 0.1909], ["C", "2i", 0.0144, 0.116, 0.7276], ["C", "2i", 0.0828, 0.658, 0.6373], ["C", "2i", 0.2084, 0.704, 0.5699], ["C", "2i", 0.2322, 0.7295, 0.9794], ["C", "2i", 0.2216, 0.1507, 0.7101], ["C", "2i", 0.291, 0.0875, 0.8545], ["C", "2i", 0.2861, 0.1939, 0.6241], ["C", "2i", 0.3509, 0.6425, 0.7271], ["C", "2i", 0.3623, 0.1379, 0.7761], ["C", "2i", 0.4154, 0.7145, 0.5815], ["C", "2i", 0.4504, 0.2511, 0.4905], ["C", "2i", 0.4887, 0.6872, 0.6638], ["O", "2i", 0.1616, 0.5357, 0.1899], ["O", "2i", 0.2533, 0.2475, 0.0932], ["N", "2i", 0.093, 0.0547, 0.8715], ["N", "2i", 0.1497, 0.6247, 0.7138], ["N", "2i", 0.1631, 0.2101, 0.5593], ["N", "2i", 0.1945, 0.8633, 0.9925], ["N", "2i", 0.2558, 0.2429, 0.4843], ["H", "2i", 0.0792, 0.3533, 0.372], ["H", "2i", 0.0996, 0.8746, 0.3213], ["H", "2i", 0.0406, 0.4763, 0.221], ["H", "2i", 0.0956, 0.5562, 0.1372], ["H", "2i", 0.1415, 0.7281, 0.5094], ["H", "2i", 0.199, 0.9555, 0.1736], ["H", "2i", 0.2176, 0.355, 0.1269], ["H", "2i", 0.3817, 0.3026, 0.0675], ["H", "2i", 0.3937, 0.0705, 0.9056], ["H", "2i", 0.4022, 0.6177, 0.7908], ["H", "2i", 0.3506, 0.3018, 0.3223], ["H", "2i", 0.5269, 0.1697, 0.7681], ["S", "2i", 0.2827, 0.544, 0.9623], ["S", "2i", 0.4656, 0.7781, 0.4052]], "relaxed_in": "r²SCAN+rVV10", "starting_structure": "a measured one from the Crystallography Open Database"}, "values": {"electron_mass_mₑ": 11, "electron_masses_by_direction_mₑ": {"at 11° from [110]": 5.1, "at 18° from [011]": 18, "at 23° from [1−11]": 39}, "electron_density_of_states_mass_mₑ": 7.6, "effective_density_of_conduction_states_at_300_K_per_cm3": 5.3e+20, "conduction_bottom_at": "near k = (0.22, 0.29, −0.76)", "distance_to_the_next_conduction_band_of_its_spin_eV": 0.06, "distance_to_the_conduction_bottom_of_the_other_spin_eV": 0.0, "hole_mass_mₑ": 13, "hole_masses_by_direction_mₑ": {"at 7° from [1−10]": 4.9, "at 5° from [110]": 30, "at 5° from the normal to the ab plane": "over 50"}, "hole_density_of_states_mass_mₑ": 4.6, "effective_density_of_valence_states_at_300_K_per_cm3": 2.5e+20, "valence_top_at": "zone-boundary point k = (0.5, −0.5, 0.5)", "distance_to_the_next_valence_band_of_its_spin_eV": 0.06, "distance_to_the_valence_top_of_the_other_spin_eV": 0.43}, "ground_state": {"method": "r²SCAN+rVV10", "program": "dft", "energy_above_hull_meV_per_atom": 237, "magnetic_order": "ferromagnetic", "kind_of_order_is_decided_in_this_method": false}, "notes_on_the_results": {"notes": ["Holes, whose edge lies at the zone-boundary point k = (0.5, −0.5, 0.5): 4.93 mₑ at 7° from [1−10], 30.4 at 5° from [110] and 260 at 5° from the normal to the ab plane, with a harmonic mean of 12.5. Their density-of-states mass, that of one band with both spins which would hold as many carriers as all their valleys do, is 4.62 mₑ. At the edge's own wavevector, the next band of its spin lies 0.26 eV lower. Among the states within 0.1 eV of the edge, that vertical distance falls to about 0.06 eV. The other spin's edge lies about 0.43 eV lower.", "The gap of these bands, 0.84 eV, is well under HSE06's, 2.14, but HSE06 can overstate the gaps of such compounds, so either may be the nearer.", "The remaining notes are on the crystal's structure and ground state.", "Its volume ends 7% smaller than in the measured structure from which it began. The calculation leaves out thermal and zero-point expansion.", "The magnetic order is undecided, since the lowest states are too close to rank with confidence.", "With one of its ions in another spin state, the crystal lies lower than in the state to which the values belong."], "on_the_method": {"known_error": "We have no test on magnets or on crystals of molecules or on bands as narrow as its electrons' and holes', whose masses depend strongly on the functional, and whose real carriers often hop as small polarons."}}, "run_times": {"this_property": ["r²SCAN+rVV10 single point with band energies, 5 runs (69 atoms, 72 k-points, spin-polarised): from 2.0 min (bands at 1 k-point) to 5.9 min (bands at 320 k-points) on 16 vCPUs (Intel Xeon), summing to 22 min.", "BoltzTraP2, band interpolation and Boltzmann transport (69 atoms, 7 bands, 271 irreducible k-points): 3 s on 4 vCPUs (AMD EPYC).", "Together these used 5.8 vCPU-hours."]}}